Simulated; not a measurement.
{"property": "adsorption energy", "adsorbate": "AlMe2(OiPr)", "adsorbate_name": "isopropoxodimethylaluminium", "adsorbate_formula": "C5H13AlO", "surface": "Ru(0001), with a quarter layer of O in hcp hollows (2×2)", "series": ["Adsorption of compounds of Al on Ru(0001), with a quarter layer of O in hcp hollows (2×2), changing the ligands", "Adsorption of AlMe2(OiPr) on metals with adsorbed O, changing the metal, with its usual cover of O", "Adsorption of AlMe2(OiPr) on the metals, nitrides and oxides that meet in selective deposition, changing the surface", "Adsorption of AlMe2(OiPr) on Ru(0001), changing how the surface is ended"], "definition": "The energy of the slab with one adsorbate, less those of the relaxed clean slab and the free adsorbate, so that a negative one means binding. It has no zero-point, thermal or spin–orbit term.", "method": "Plane-wave PAW DFT, with a dipole correction and Gaussian smearing of 0.2 eV, extrapolated to none. r²SCAN+rVV10 relaxed the slabs at a cutoff of 570 eV with a shifted 2×2 mesh, and their energies are single points with a shifted 3×3 mesh. rev-vdW-DF2 and vdW-DF2 each relaxed the lowest structure and its references again, with no search of its own (so a looser form may be lower in it) and with the slab scaled to its own lattice, at 510 eV (570 for vdW-DF2). The free adsorbate is in a box, at Γ with 0.01 eV of smearing, relaxed from a conformer that the learned potential OrbMol chose. The DFT code's cutoffs are the middle of a smooth edge, and its single points have its search for lower electronic states. The slab's runs have no spin.", "slab": "The slab was cut from the bulk crystal, with 4 atomic layers. The lowest 2 are held at the bulk's places. Its cell has 64 Ru and 4 O, and one adsorbate on one side, which is 0.99 per nm².", "search": "The learned potential PET-MAD with D3 and another learned potential proposed poses from 240 starts and 48 further moves. DFT took a few steps in 10 trials, and went on to relax 2. The search was for the whole molecule, and didn't look for its reactions, whose products may lie much lower. Starts were put in contact, so a barrier may lie between the gas and a structure here.", "known_errors": "This sort of face wasn't checked against measurements. On others r²SCAN+rVV10 mostly bound small adsorbates too strongly, with mean errors of 23% for atoms, radicals and CO on bare metals, 31% for other molecules there and 41% on bare conducting compounds. Against the RPA on its own structures, on Cu, Ru, Mo and TiN, r²SCAN+rVV10 bound molecules more strongly by 0.42 eV on average (44%, in 38 cases), and atoms and radicals by 0.45 eV (12%, in 17). rev-vdW-DF2 did so by 21% and 13%. In 70 random cases, two searches that were at least as thorough as this one differed by over 0.05 eV in five (by up to 1.2 eV, or about 50%), and in a sixth only one of them found a minimum with the molecule whole. So a lower structure is missed in a few per cent or more. In 25 cases, 1.3 to 2 times the area moved the energy by 0.02 eV on average (1%), and 0.19 at most. On ten metallic faces two more held layers moved CO's and O's energies by 0.06 eV on average (2%), and by 0.13 at most.", "notes": ["The energies count from a single molecule, but its vapour can be largely dimers or larger clusters, from which it would bind less strongly."], "adsorption_energy_eV": {"r²SCAN+rVV10": -2.53, "rev-vdW-DF2": -2.15, "vdW-DF2": -1.87}, "agreement": "The 3 functionals agree on the sign. They span 0.66 eV, or 26% of r²SCAN+rVV10's value.", "log10_of_the_desorption_rate_per_s": {"about": "Only an estimate, which takes the binding energy for the barrier. Its prefactor of 1e16 per second is assumed, and could be off by two or three powers of ten. Each 0.1 eV of error in the energy is about another, and r²SCAN+rVV10 mostly binds too strongly, so the true rate is probably higher, and may lie outside the range. A reaction may come first.", "150 °C": {"r²SCAN+rVV10": -14, "range_over_the_functionals": [-14, -6]}, "300 °C": {"r²SCAN+rVV10": -6, "range_over_the_functionals": [-6, 0]}}, "in_r²SCAN+rVV10": {"geometry": {"about": "A bond here is a distance within 0.4 Å of the sum of two covalent radii, or 0.3 Å with H.", "binding": "Its Al is bonded to 1 O of the surface; its O is bonded to 1 Ru of the surface.", "bonds_to_the_surface": {"adsorbate Al (which had bonds to 2 C and 1 O) to surface O (which had bonds to 3 Ru)": {"ang": [1.86], "bond_index_ICOBI": [0.49]}, "adsorbate O (which had bonds to 1 C and 1 Al) to surface Ru": {"ang": [2.16], "bond_index_ICOBI": [0.3]}}, "height_of_its_lowest_O_over_the_outermost_O_ang": 0.98, "its_most_changed_bonds_free_and_adsorbed_ang": {"Al–O": [[1.698, 1.862]], "C–O": [[1.416, 1.459]], "Al–C": [[1.94, 1.966], [1.949, 1.961]]}, "largest_move_in_the_slab_but_for_H_ang": {"O": 0.13}, "shortest_distance_to_its_periodic_images_ang": 4.63}, "parts_of_the_energy_eV": {"straining_the_slab": 0.22, "straining_the_adsorbate": 0.9, "between_its_periodic_images_without_the_slab": -0.01, "joining_the_two_in_those_shapes": -3.64}, "rVV10's_term_within_the_whole_eV": -0.73, "bader_charges_e": {"net_on_the_adsorbate's_atoms": 0.18, "at_its_closest_bonds_before_and_after": {"adsorbate Al (which had bonds to 2 C and 1 O)": [2.4, 2.45], "surface O (which had bonds to 3 Ru)": [-0.93, -1.22], "adsorbate O (which had bonds to 1 C and 1 Al)": [-1.43, -1.28], "surface Ru": [-0.01, 0.21]}}, "dipole_of_the_free_adsorbate_debye": 0.88, "work_function_clean_and_covered_eV": [5.29, 4.96], "d_band_centre_of_the_clean_site_from_the_fermi_level_eV": {"Ru": -1.64}, "other_relaxed_structures": [{"binding": "Its Al is bonded to 1 O of the surface; its O is bonded to 1 Ru of the surface; 1 of its C is bonded to 1 Ru of the surface; 1 of its H is bonded to 1 Ru of the surface.", "closest_bonds": ["adsorbate Al (which had bonds to 2 C and 1 O) to surface O (which had bonds to 3 Ru), 1.84 Å", "adsorbate O (which had bonds to 1 C and 1 Al) to surface Ru (which had 1 O among its neighbours), 2.24 Å"], "energy_from_the_same_zero_eV": -2.31}], "structure": {"about": "In Å, from the slab's nearest atom, with z along the outward normal.", "cell_ang": [[10.788, 0.0, 0.0], [-5.394, 9.343, 0.0], [0.0, 0.0, 31.0]], "adsorbate": ["Al 0.85 0.42 1.61", "C 1.40 -1.33 2.33", "H 0.64 -2.08 2.12", "H 1.53 -1.31 3.42", "H 2.34 -1.70 1.90", "C -0.48 1.54 2.52", "H -1.47 1.07 2.41", "H -0.55 2.54 2.10", "H -0.30 1.65 3.60", "C 3.94 1.00 2.65", "C 3.22 2.03 1.79", "C 2.53 3.09 2.63", "O 2.28 1.37 0.89", "H 4.72 1.49 3.23", "H 4.39 0.23 2.03", "H 3.25 0.53 3.35", "H 3.96 2.52 1.14", "H 1.94 3.76 2.01", "H 1.88 2.64 3.38", "H 3.29 3.68 3.15"], "nearest_atoms_of_the_slab": ["O 0.00 0.00 0.00", "Ru 2.57 1.50 -1.24", "O 5.32 -0.05 -0.12", "O 2.61 4.65 -0.12", "Ru 4.05 3.82 -1.23", "Ru 5.32 1.61 -1.24", "Ru 1.36 -0.89 -1.27", "Ru -0.10 1.62 -1.27", "Ru 1.18 3.83 -1.24", "Ru 2.61 -3.07 -1.24", "Ru 3.89 -0.88 -1.24", "O 2.63 -4.71 -0.11", "Ru -1.35 3.81 -1.23", "Ru -0.08 -3.14 -1.33", "Ru 6.58 3.81 -1.23", "Ru -1.49 -0.85 -1.22"]}}, "as_the_other_functionals_relaxed_it": {"rev-vdW-DF2": {"lattice_longer_by_percent": 0.5, "bond_from_its_Al_to_O_ang": 1.88}, "vdW-DF2": {"lattice_longer_by_percent": 3.6, "bond_from_its_Al_to_O_ang": 1.89}}, "orbital_levels_from_the_vacuum_eV": {"about": "An empty level within 1.2 eV of the vacuum is left out.", "r²SCAN+rVV10": {"free_adsorbate": {"highest_filled": -6.43}}}, "runs_below": "They are those on the slab with its adsorbate, and any that ran out of memory. The references' had like inputs, and are left out with their warnings. The first steps were stopped after six on purpose, which the DFT code can call a failure.", "run_times": ["run in the DFT code that needed more memory: 39 s on 8 vCPUs (AMD EPYC).", "relaxations with a learned potential, and not DFT (88 atoms): 16 s on one shared H100.", "search for poses with the learned potential PET-MAD-S 1.6.0 and D3 (88 atoms): 1,154 s on 16 vCPUs (AMD EPYC).", "r²SCAN+rVV10 first steps from several poses in the DFT code, 3 runs (88 atoms): 1,044 to 1,192 s each on 8 vCPUs (AMD EPYC, Intel Xeon).", "r²SCAN+rVV10 relaxation, 2 runs (88 atoms): 89 to 348 s each on 8 vCPUs (AMD EPYC).", "r²SCAN+rVV10 single point, 2 runs (88 atoms): 485 to 671 s each on 8 vCPUs (AMD EPYC).", "rev-vdW-DF2 relaxation (88 atoms): 554 s on 8 vCPUs (AMD EPYC).", "rev-vdW-DF2 single point (88 atoms): 188 s on 8 vCPUs (Intel Xeon).", "vdW-DF2 relaxation (88 atoms): 1,329 s on 8 vCPUs (Intel Xeon).", "vdW-DF2 single point (88 atoms): 118 s on 16 vCPUs (Intel Xeon)."]}